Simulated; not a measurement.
{"formula": "C9H6N2O2S", "space_group": "P-1", "property": "orbital make-up of the electronic states", "method": {"name": "r²SCAN+rVV10, with Löwdin's projections of the states", "program": "our DFT code", "known_error": "In our tests on 61 crystals, our DFT code and VASP agreed within 0.05 eV on a centre and 1 point on a share nine times in ten, but another choice of orbitals often changes a share by 10 to 60% of itself, and typically moves a centre by 0.1 eV, or by 0.3 for an early metal's d and 0.7 for a metal's p."}, "notes": ["Our DFT code projects the states on free atoms' orbitals, made orthogonal by Löwdin's method, and our own script averages over energy, so counts and shares are approximate.", "A shell's centre is the mean energy of the middle 80% of its filled states, over all its element's atoms, and its marks are the means around their 10% and 90% points. Its count includes its share of the bonds, so a formally empty shell has one too.", "Energies are from the valence-band top, and states are counted down to −12 eV. A shell may have gaps between its marks, so its centre is a mean and needn't be a level. Weight in a distant band can pull a mark far out, and the centre too.", "The shares of the highest filled and the lowest empty state are means over any states that are degenerate with them. Those within 0.3 eV can differ, since a flatter band nearby can outweigh that state.", "The rest of the states lies in shells that aren't named, such as most elements' outer s, or in no orbital, as between the atoms.", "The remaining notes are on the crystal's structure and ground state.", "In a crystal of molecules, the gap in r²SCAN+rVV10 was typically 35 to 45% narrower than by G₀W₀ in our tests."], "caution": "Some of these results are doubtful; see the notes after them.", "values": {"filled_shells": {"C 2p": {"electrons_per_atom": 2.5, "centre_eV": -5.14, "lower_mark_eV": -9.6, "upper_mark_eV": -1.3}, "H 1s": {"electrons_per_atom": 0.7, "centre_eV": -6.17, "lower_mark_eV": -10.3, "upper_mark_eV": -3.3}, "O 2p": {"electrons_per_atom": 4.6, "centre_eV": -3.74, "lower_mark_eV": -7.0, "upper_mark_eV": -1.1}, "N 2p": {"electrons_per_atom": 3.6, "centre_eV": -4.85, "lower_mark_eV": -10.5, "upper_mark_eV": -0.9}, "S 3p": {"electrons_per_atom": 3.8, "centre_eV": -3.28, "lower_mark_eV": -7.5, "upper_mark_eV": -0.4}}, "shares_within_0.3_eV_of_the_valence_band_top_percent": {"C 2p": 57, "S 3p": 28, "O 2p": 11, "N 2p": 3, "the rest": 1}, "shares_within_0.3_eV_of_the_conduction_band_bottom_percent": {"C 2p": 72, "O 2p": 16, "N 2p": 8, "the rest": 3}, "shares_of_the_highest_filled_state_percent": {"C 2p": 53, "S 3p": 31, "O 2p": 13, "N 2p": 2, "the rest": 1}, "shares_of_the_lowest_empty_state_percent": {"C 2p": 69, "O 2p": 17, "N 2p": 10, "the rest": 3}}, "structure": {"cell": {"a": 4.856, "b": 8.854, "c": 10.457, "alpha": 108.23, "beta": 94.72, "gamma": 98.36}, "sites": [["C", "2i", 0.0471, 0.214, 0.4358], ["C", "2i", 0.0896, 0.0226, 0.1801], ["C", "2i", 0.0939, 0.7713, 0.6807], ["C", "2i", 0.2161, 0.0976, 0.4204], ["C", "2i", 0.2367, 0.9989, 0.2904], ["C", "2i", 0.2734, 0.6526, 0.669], ["C", "2i", 0.2844, 0.3626, 0.0142], ["C", "2i", 0.3849, 0.4883, 0.2496], ["C", "2i", 0.4293, 0.6334, 0.7735], ["H", "2i", 0.0205, 0.2917, 0.5353], ["H", "2i", 0.0857, 0.5478, 0.1235], ["H", "2i", 0.1038, 0.9487, 0.0771], ["H", "2i", 0.2921, 0.5753, 0.5677], ["H", "2i", 0.329, 0.0853, 0.5092], ["H", "2i", 0.3634, 0.9049, 0.2733], ["O", "2i", 0.1753, 0.3396, 0.8984], ["O", "2i", 0.3647, 0.587, 0.358], ["N", "2i", 0.0704, 0.8654, 0.8071], ["N", "2i", 0.231, 0.4746, 0.1284], ["S", "2i", 0.4592, 0.7457, 0.9462]], "relaxed_in": "r²SCAN+rVV10", "starting_structure": "a measured one from the Crystallography Open Database"}, "ground_state": {"method": "r²SCAN+rVV10", "program": "our DFT code", "energy_above_hull_meV_per_atom": 225, "magnetic_order": "none"}, "notes_on_the_results": {"notes": ["What a shell has below the lowest energy that is counted, as in the 2s bands of N, O and F, is left out, so its count can be short. That limit may run through a band here, so the marks and centres of H 1s and N 2p may depend on it.", "The remaining notes are on the crystal's structure and ground state.", "Its volume ends 7% smaller than in the measured structure from which it began. The calculation leaves out thermal and zero-point expansion."]}, "run_times": {"this_property": ["Our DFT code, r²SCAN+rVV10 single point with density of states (40 atoms, 54 k-points, 504-point k-mesh for the density of states): 79 s on 16 vCPUs (AMD EPYC)."]}}